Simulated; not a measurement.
{"subject": "A step of wet etching: the In–O bond of In(OH)₂(H₂O)–OIn(OH)₂(H₂O), attacked in water by HO₂⁻, keeping its O–O bond, with 3 further water molecules", "context": "The cluster is a free molecule that stands for one site of In₂O₃, with no lattice to hold it. A metal starts with at most four neighbours here, fewer than it has in many solids, and so may react far more easily than its film. Its levels include its uptake of water, which is taken to be fast, so they aren't like for like with a nonmetal's. It can take up only the case's own few waters, which it shares with any second metal, so it may still have too few. The etchant is met in the SC-1 clean. Clusters and etchants are crossed systematically, so this needn't be a workable etch, and one step's rate isn't a film's etch rate.", "cluster_smiles": "[OH][In]([OH])(<-[OH2])[O:2][In:1]([OH])([OH])<-[OH2]", "etchant_smiles": "[O-:3]O", "numbered_atoms": "1 is the centre, 2 leaves it, and 3 or an atom like it attacks. Protons on N, O, S and halogens are free to move, so the names are of the starting forms.", "total_charge": -1, "method": {"search": "A learned potential (OrbMol-v2), with a correction for the solvent that we fitted to DFT, searched at random for the complexes, intermediates and saddles, with protons passing directly or by way of the other molecules. It kept only paths on which the named etchant breaks the named bond, though a water may bind the centre too, and which leave the cluster's other bonds whole. So an attack by another of the molecules, on another bond or on a capping group may be faster. It also left out structures with a further bridge to a metal, which can be much lower. Most of that search ran on a quicker network that we taught to copy the potential, which then refined the lowest. A second search tried more of the waters on each metal, and other ways of sharing them and their protons, at the minima and saddles of the likelier paths, and a third did so again at those that then seemed to decide the barrier. DFT converged those that seemed clearly lower, and ωB97M-V chose among them. B3LYP-D4 binds each of a metal's ligands about 10 kJ/mol more weakly than ωB97M-V. That, and its liking for H₃O⁺, were then allowed for in choosing those forms, the paths and the side wells. All structures are closed shells, so no path by way of radicals, or of the solid's own electrons and holes, was searched.", "structures_and_vibrations": "B3LYP-D4 in PySCF, in a C-PCM continuum of water with SMD's radii (but at least 2 Å for metals), then converged the lowest candidates, followed each saddle downhill to both its ends by relaxations in short steps, and gave the vibrations, by differences of its forces. Its basis is def2-SVP on H to F, and def2-TZVP on heavier atoms without the main groups' f functions, with diffuse functions on N, chalcogens and halogens. Every structure, vibration and energy here is from DFT or beyond. ", "energies": "Final energies are single points by PySCF, in the def2-TZVPD basis with density fitting, in SMD's continuum of water at 25 °C, with SMD18's radii for Br and I and at least 2 Å for each metal. Elements past Kr have def2's scalar-relativistic core potentials, and there is no other relativity, no spin–orbit coupling and no counterpoise correction. The second continuum is C-PCM, with 1.2 times the van der Waals radii (1.32 Å for H, and at least 2.4 Å for metals) and no surface tensions. The values in a vacuum are on the same structures. There most ions with two or more negative charges don't bind their last electrons, which only the basis holds in. CCSD(T) is a composite estimate of its basis limit in a vacuum, with ωB97M-V's solvation energy added: Hartree–Fock in quadruple zeta, MP2's correlation extrapolated from triple and quadruple zeta (both by PySCF), and Psi4's DLPNO-CCSD(T) less its local MP2 in triple zeta, with its normal cut-offs, but for a tight one on pairs and looser ones on triples. The bases are jun-cc-pV(n+d)Z for H, B to F and Al to Cl, cc-pwCVnZ for the d block, and aug-cc-pwCVnZ less its highest diffuse shell for the heavier p block, with core potentials from Cu on. The d block's outer cores and the heavier p block's d shells are correlated, and other cores are frozen. On 14 small reactions of ours, the local approximation was 0.014 eV (0.6% of their mean size) from canonical CCSD(T) on average, and at most 0.04 eV (3%), and bound every complex a little too weakly.", "charges_and_bond_orders": "Charges, Wiberg's bond orders (both in intrinsic atomic orbitals) and frontier levels are ωB97M-V's in SMD. Atoms are numbered by their lines in that point's own structure, and angles are in degrees.", "free_energies": "A free energy adds to each method's energy the zero-point and thermal terms of a rigid rotor and harmonic oscillator, with Grimme's free-rotor entropy for soft modes, at 1 mol/L. Each state is the lowest arrangement that was found for it, with no symmetry number or entropy of conformers, so values are for one bond. Changes of conformer and of hydrogen bonds, the moves of protons away from an intermediate's centre or within the reactants' and products' complexes, and a metal's uptake of water are all taken to be fast.", "barriers_and_rates": "The barrier is the largest rise in free energy along the path, from the separate reactants, their complex, or any intermediate that is reached before that rise's top. B3LYP-D4, with estimated thermal terms, judges which minima off the path are so reached. But where such a minimum seemed deep enough to raise the barrier, and its way in lay within about 30 kJ/mol of that top, ωB97M-V at 25 °C settles it for all methods. Every method's barrier is along the path that is lowest by ωB97M-V, which needn't be its own lowest. Rates are Eyring's, with no tunnelling or recrossing. The continuum is that of pure water at 25 °C at every temperature, which is a rough stand-in for a hot or concentrated bath, and its own entropy is counted in the energy. Bringing molecules together costs a gas's entropy here, so a barrier from the separate reactants probably grows too fast with temperature, by roughly 15 kJ/mol in 100 K, and these rates give no reliable activation energy."}, "known_errors": "These calculations missed their check against measurements, in every method. On 31 measured rates of molecules in water, ωB97M-V's barriers are 13 kJ/mol (17%) off on average, which is over a hundredfold in rate. It orders 49 of 53 clearly different pairs of molecules' rates rightly, but its differences are about as far off as the measured ones are large. Against 19 etch rates of Si, Ge and their compounds, each taken as one site's barrier, it's 27 kJ/mol (30%) off, and orders only 16 of 21 clear pairs rightly, so it doesn't predict selectivities. Its 22 activation energies are 30 kJ/mol (51%) too low on average. No molecule tested an oxidation, fluoride's attack on Si, or any bond of Si or Ge but Si–O, and nothing tested HfO₂, ZrO₂, a low-k film or any III–V compound but AlN. For metals, ωB97M-V's barriers are 15 kJ/mol (29%) too low on average for eight exchanges on dissolved Al and Ga. Against nine etch rates of metals' oxides they are 44 (54%) too low, and order only 8 of 14 clear pairs rightly. In our own tests, three new searches in place of the one, with an earlier and less thorough way of following them up, moved 102 barriers by 4 kJ/mol (6%) on average, 13 of them by over 10, and by at most 26. Converging and vibrating the structures again in a triple-zeta basis on every atom moved 21 smaller cases' barriers by 1.2 kJ/mol (1.4%) on average, and by at most 4. The forces leave out the grid's response. Adding it, on a finer grid, moved 34 structures' free energies by 0.3 kJ/mol on average (0.4% of a typical barrier), and by at most 3.", "separate_reactants": {"about": "The zero of every level is the cluster alone at 1 mol/L, and the etchant together with its waters at 1 mol/L, each in the continuum. The cluster's form has OH(In) and OH(In)(In) in place of the named form's O(In)(In) and OH₂(In), since none was found that is clearly lower by ωB97M-V. Its metal has taken up no more water there, so the other levels include any that it then binds. The etchant's waters are arranged as in a further search, for forms with fewer hydrogen bonds, whose softer vibrations lower the free energy. ", "cluster": {"centre": "In6", "centre's_charge": 1.66, "centre's_neighbours": [{"atoms": "In6–O5", "group": "OH(In), which leaves", "length_ang": 2.16, "bond_order": 0.38, "charge": -0.91, "hydrogen_bonds_accepted": 0}, {"atoms": "In6–O7", "group": "OH", "length_ang": 2.063, "bond_order": 0.56, "charge": -0.96, "hydrogen_bonds_accepted": 1, "angle_from_the_leaving_atom": 94}, {"atoms": "In6–O8", "group": "OH", "length_ang": 2.091, "bond_order": 0.5, "charge": -0.92, "hydrogen_bonds_accepted": 1, "angle_from_the_leaving_atom": 99}, {"atoms": "In6–O9", "group": "OH", "length_ang": 2.041, "bond_order": 0.64, "charge": -0.98, "hydrogen_bonds_accepted": 0, "angle_from_the_leaving_atom": 112}], "highest_filled_eV": -10.6, "lowest_empty_eV": -0.136}, "etchant_with_its_waters": {"molecules": "HO₂⁻ + 3 H₂O", "highest_filled_eV": -8.871, "imaginary_modes_counted_as_real_per_cm": ["54i"]}}, "mechanism": "binding first: the metal takes a new group, beside its waters or in place of one, and the bond breaks afterwards", "lowest_path_found": [{"point": "the reactants' complex", "molecules": "In₂H₁₃O₁₀⁻ + H₂O₂", "free_energy_at_25_C_kJ_per_mol": {"ωB97M-V": -67.0, "PBE0-D3(BJ)": -51.7, "r²SCAN-D4": -79.1, "LC-ωPBE-D3(BJ)": -55.8, "ωB97M-V in C-PCM": -102.7}, "energy_without_thermal_terms_by_ωB97M-V_kJ_per_mol": -151.5, "centre": "In6", "centre's_charge": 1.54, "centre's_neighbours": [{"atoms": "In6–O5", "group": "OH(In), which leaves", "length_ang": 2.216, "bond_order": 0.33, "charge": -0.91, "hydrogen_bonds_accepted": 0}, {"atoms": "In6–O7", "group": "OH", "length_ang": 2.139, "bond_order": 0.44, "charge": -0.93, "hydrogen_bonds_accepted": 1, "angle_from_the_leaving_atom": 86}, {"atoms": "In6–O8", "group": "OH", "length_ang": 2.136, "bond_order": 0.45, "charge": -0.94, "hydrogen_bonds_accepted": 1, "angle_from_the_leaving_atom": 85}, {"atoms": "In6–O9", "group": "OH", "length_ang": 2.114, "bond_order": 0.52, "charge": -1.03, "hydrogen_bonds_accepted": 0, "angle_from_the_leaving_atom": 173}, {"atoms": "In6–O12", "group": "OH₂", "length_ang": 2.385, "bond_order": 0.21, "charge": -0.72, "hydrogen_bonds_accepted": 0, "angle_from_the_leaving_atom": 83}, {"atoms": "In6–O14", "group": "OH₂", "length_ang": 2.288, "bond_order": 0.27, "charge": -0.77, "hydrogen_bonds_accepted": 0, "angle_from_the_leaving_atom": 90}]}, {"point": "saddle 1", "what": "Between the two ends of its descents, In6–O10 forms.", "unstable_mode_per_cm": "80i", "that_mode_mostly_changes": ["In6–O10"], "free_energy_at_25_C_kJ_per_mol": {"ωB97M-V": -48.2, "PBE0-D3(BJ)": -35.6, "r²SCAN-D4": -59.5, "LC-ωPBE-D3(BJ)": -37.7, "ωB97M-V in C-PCM": -83.8}, "energy_without_thermal_terms_by_ωB97M-V_kJ_per_mol": -137.5, "centre": "In6", "centre's_charge": 1.55, "centre's_neighbours": [{"atoms": "In6–O5", "group": "OH(In), which leaves", "length_ang": 2.175, "bond_order": 0.37, "charge": -0.9, "hydrogen_bonds_accepted": 0}, {"atoms": "In6–O3", "group": "OH", "length_ang": 2.127, "bond_order": 0.47, "charge": -0.96, "hydrogen_bonds_accepted": 1, "angle_from_the_leaving_atom": 86}, {"atoms": "In6–O7", "group": "OH", "length_ang": 2.089, "bond_order": 0.55, "charge": -1.02, "hydrogen_bonds_accepted": 0, "angle_from_the_leaving_atom": 102}, {"atoms": "In6–O8", "group": "OH₂", "length_ang": 2.272, "bond_order": 0.28, "charge": -0.76, "hydrogen_bonds_accepted": 0, "angle_from_the_leaving_atom": 84}, {"atoms": "In6–O9", "group": "OH", "length_ang": 2.122, "bond_order": 0.47, "charge": -0.94, "hydrogen_bonds_accepted": 1, "angle_from_the_leaving_atom": 150}, {"atoms": "In6–O10", "group": "OH(O)", "length_ang": 3.105, "bond_order": 0.07, "charge": -0.44, "hydrogen_bonds_accepted": 1, "angle_from_the_leaving_atom": 84}], "other_imaginary_modes_counted_as_real_per_cm": ["43i"]}, {"point": "intermediate 1", "what": "an intermediate with the bond whole, and a new group other than water on the metal", "molecules": "In₂H₁₃O₁₁⁻ + H₂O", "free_energy_at_25_C_kJ_per_mol": {"ωB97M-V": -57.0, "PBE0-D3(BJ)": -42.1, "r²SCAN-D4": -68.9, "LC-ωPBE-D3(BJ)": -44.6, "ωB97M-V in C-PCM": -93.3}, "energy_without_thermal_terms_by_ωB97M-V_kJ_per_mol": -147.2, "centre": "In6", "centre's_charge": 1.53, "centre's_neighbours": [{"atoms": "In6–O5", "group": "OH(In), which leaves", "length_ang": 2.19, "bond_order": 0.36, "charge": -0.91, "hydrogen_bonds_accepted": 0}, {"atoms": "In6–O3", "group": "OH₂", "length_ang": 2.314, "bond_order": 0.27, "charge": -0.76, "hydrogen_bonds_accepted": 0, "angle_from_the_leaving_atom": 88}, {"atoms": "In6–O7", "group": "OH", "length_ang": 2.136, "bond_order": 0.45, "charge": -0.95, "hydrogen_bonds_accepted": 1, "angle_from_the_leaving_atom": 156}, {"atoms": "In6–O8", "group": "OH", "length_ang": 2.128, "bond_order": 0.45, "charge": -0.94, "hydrogen_bonds_accepted": 1, "angle_from_the_leaving_atom": 93}, {"atoms": "In6–O9", "group": "OH", "length_ang": 2.109, "bond_order": 0.52, "charge": -1.03, "hydrogen_bonds_accepted": 0, "angle_from_the_leaving_atom": 93}, {"atoms": "In6–O10", "group": "OH(O)", "length_ang": 2.516, "bond_order": 0.18, "charge": -0.41, "hydrogen_bonds_accepted": 0, "angle_from_the_leaving_atom": 80}]}, {"point": "saddle 2", "what": "Between the two ends of its descents, H28 moves from O10 to O1.", "unstable_mode_per_cm": "567i", "that_mode_mostly_changes": ["O1–H28", "O10–H28"], "free_energy_at_25_C_kJ_per_mol": {"ωB97M-V": -59.5, "PBE0-D3(BJ)": -48.4, "r²SCAN-D4": -79.5, "LC-ωPBE-D3(BJ)": -50.6, "ωB97M-V in C-PCM": -95.7}, "energy_without_thermal_terms_by_ωB97M-V_kJ_per_mol": -132.3, "note": "By ωB97M-V, with the thermal terms, it lies under a neighbouring minimum, and so is no barrier from that side.", "centre": "In6", "centre's_charge": 1.54, "centre's_neighbours": [{"atoms": "In6–O5", "group": "OH(In), which leaves", "length_ang": 2.181, "bond_order": 0.37, "charge": -0.91, "hydrogen_bonds_accepted": 0}, {"atoms": "In6–O3", "group": "OH₂", "length_ang": 2.296, "bond_order": 0.26, "charge": -0.75, "hydrogen_bonds_accepted": 0, "angle_from_the_leaving_atom": 87}, {"atoms": "In6–O7", "group": "OH", "length_ang": 2.133, "bond_order": 0.46, "charge": -0.97, "hydrogen_bonds_accepted": 1, "angle_from_the_leaving_atom": 168}, {"atoms": "In6–O8", "group": "OH₂", "length_ang": 2.262, "bond_order": 0.29, "charge": -0.77, "hydrogen_bonds_accepted": 0, "angle_from_the_leaving_atom": 86}, {"atoms": "In6–O9", "group": "OH", "length_ang": 2.099, "bond_order": 0.53, "charge": -1.02, "hydrogen_bonds_accepted": 0, "angle_from_the_leaving_atom": 95}, {"atoms": "In6–O10", "group": "OH(O)", "length_ang": 2.291, "bond_order": 0.29, "charge": -0.49, "hydrogen_bonds_accepted": 0, "angle_from_the_leaving_atom": 89}], "other_changing_bonds": [{"atoms": "O1–H28", "length_ang": 1.21, "bond_order": 0.42}, {"atoms": "O10–H28", "length_ang": 1.206, "bond_order": 0.42}]}, {"point": "intermediate 2", "what": "an intermediate with the bond whole, and a new group other than water on the metal", "molecules": "In₂H₁₁O₁₀⁻ + 2 H₂O", "free_energy_at_25_C_kJ_per_mol": {"ωB97M-V": -56.9, "PBE0-D3(BJ)": -48.1, "r²SCAN-D4": -70.8, "LC-ωPBE-D3(BJ)": -45.7, "ωB97M-V in C-PCM": -91.7}, "energy_without_thermal_terms_by_ωB97M-V_kJ_per_mol": -149.2, "centre": "In6", "centre's_charge": 1.56, "centre's_neighbours": [{"atoms": "In6–O5", "group": "OH(In), which leaves", "length_ang": 2.148, "bond_order": 0.39, "charge": -0.92, "hydrogen_bonds_accepted": 0}, {"atoms": "In6–O7", "group": "OH₂", "length_ang": 2.312, "bond_order": 0.27, "charge": -0.77, "hydrogen_bonds_accepted": 0, "angle_from_the_leaving_atom": 85}, {"atoms": "In6–O8", "group": "OH", "length_ang": 2.071, "bond_order": 0.59, "charge": -1.0, "hydrogen_bonds_accepted": 0, "angle_from_the_leaving_atom": 121}, {"atoms": "In6–O9", "group": "OH", "length_ang": 2.13, "bond_order": 0.47, "charge": -0.96, "hydrogen_bonds_accepted": 1, "angle_from_the_leaving_atom": 94}, {"atoms": "In6–O10", "group": "O(O)", "length_ang": 2.15, "bond_order": 0.43, "charge": -0.58, "hydrogen_bonds_accepted": 1, "angle_from_the_leaving_atom": 110}]}, {"point": "saddle 3", "what": "Between the two ends of its descents, In6–O5 breaks.", "unstable_mode_per_cm": "75i", "that_mode_mostly_changes": ["O5–In6"], "free_energy_at_25_C_kJ_per_mol": {"ωB97M-V": -29.6, "PBE0-D3(BJ)": -18.5, "r²SCAN-D4": -46.2, "LC-ωPBE-D3(BJ)": -18.4, "ωB97M-V in C-PCM": -60.2}, "energy_without_thermal_terms_by_ωB97M-V_kJ_per_mol": -118.8, "centre": "In6", "centre's_charge": 1.54, "centre's_neighbours": [{"atoms": "In6–O5", "group": "OH(In), which leaves", "length_ang": 3.054, "bond_order": 0.07, "charge": -0.92, "hydrogen_bonds_accepted": 1}, {"atoms": "In6–O7", "group": "OH₂", "length_ang": 2.257, "bond_order": 0.29, "charge": -0.76, "hydrogen_bonds_accepted": 0, "angle_from_the_leaving_atom": 102}, {"atoms": "In6–O8", "group": "OH", "length_ang": 2.078, "bond_order": 0.57, "charge": -1.01, "hydrogen_bonds_accepted": 0, "angle_from_the_leaving_atom": 164}, {"atoms": "In6–O9", "group": "OH", "length_ang": 2.106, "bond_order": 0.49, "charge": -0.93, "hydrogen_bonds_accepted": 1, "angle_from_the_leaving_atom": 76}, {"atoms": "In6–O11", "group": "O(O)", "length_ang": 2.169, "bond_order": 0.43, "charge": -0.59, "hydrogen_bonds_accepted": 1, "angle_from_the_leaving_atom": 69}, {"atoms": "In6–O12", "group": "OH₂", "length_ang": 2.228, "bond_order": 0.32, "charge": -0.77, "hydrogen_bonds_accepted": 0, "angle_from_the_leaving_atom": 70}]}, {"point": "the products' complex", "molecules": "InH₉O₇ + InH₆O₅⁻", "free_energy_at_25_C_kJ_per_mol": {"ωB97M-V": -36.6, "PBE0-D3(BJ)": -21.4, "r²SCAN-D4": -49.8, "LC-ωPBE-D3(BJ)": -24.8, "ωB97M-V in C-PCM": -66.2}, "energy_without_thermal_terms_by_ωB97M-V_kJ_per_mol": -120.0, "centre": "In6", "centre's_charge": 1.53, "centre's_neighbours": [{"atoms": "In6–O5", "group": "OH(In), which leaves", "length_ang": 3.975, "bond_order": 0, "charge": -0.89, "hydrogen_bonds_accepted": 2}, {"atoms": "In6–O7", "group": "OH₂", "length_ang": 2.262, "bond_order": 0.28, "charge": -0.77, "hydrogen_bonds_accepted": 0}, {"atoms": "In6–O8", "group": "OH", "length_ang": 2.094, "bond_order": 0.53, "charge": -1.03, "hydrogen_bonds_accepted": 0}, {"atoms": "In6–O9", "group": "OH", "length_ang": 2.107, "bond_order": 0.53, "charge": -1.03, "hydrogen_bonds_accepted": 0}, {"atoms": "In6–O10", "group": "O(O)", "length_ang": 2.193, "bond_order": 0.39, "charge": -0.57, "hydrogen_bonds_accepted": 1}, {"atoms": "In6–O12", "group": "OH₂", "length_ang": 2.349, "bond_order": 0.23, "charge": -0.75, "hydrogen_bonds_accepted": 0}, {"atoms": "In6–O13", "group": "OH₂", "length_ang": 2.296, "bond_order": 0.27, "charge": -0.75, "hydrogen_bonds_accepted": 0}]}], "barrier": {"at_25_C_kJ_per_mol": {"ωB97M-V": 37.4, "PBE0-D3(BJ)": 33.2, "r²SCAN-D4": 32.9, "LC-ωPBE-D3(BJ)": 37.4, "ωB97M-V in C-PCM": 42.5}, "range_over_the_methods_kJ_per_mol": 9.6, "that_range_as_percent_of_ωB97M-V's_barrier": 26, "by_ωB97M-V_it_runs": "from the reactants' complex to saddle 3", "its_parts_by_ωB97M-V_kJ_per_mol": {"energy_in_a_vacuum": 9.6, "the_continuum": 23.1, "zero_point_energy": 1.5, "thermal_enthalpy": -3.4, "minus_T_times_entropy": 6.6}, "the_same_rise_by_the_structures'_B3LYP-D4_kJ_per_mol": 30.1}, "rates": [{"celsius": 25, "barrier_by_ωB97M-V_kJ_per_mol": 37.4, "log10_of_the_rate_per_second_with_1_mol_per_L_of_etchant": {"ωB97M-V": 6.2, "PBE0-D3(BJ)": 7.0, "r²SCAN-D4": 7.0, "LC-ωPBE-D3(BJ)": 6.2, "ωB97M-V in C-PCM": 5.3}}, {"celsius": 80, "barrier_by_ωB97M-V_kJ_per_mol": 38.7, "log10_of_the_rate_per_second_with_1_mol_per_L_of_etchant": {"ωB97M-V": 7.1, "PBE0-D3(BJ)": 7.8, "r²SCAN-D4": 7.8, "LC-ωPBE-D3(BJ)": 7.1, "ωB97M-V in C-PCM": 6.4}}], "net_reaction": {"about": "That bond's reaction with the neutral reagent, between separate molecules in the continuum with no explicit water, each at 1 mol/L but for water, which is pure. The form of [OH][In]([OH])(<-[OH2])[O][In]([OH])([OH])<-[OH2] that is used has OH(In) and OH(In)(In) in place of the named form's O(In)(In) and OH₂(In), since none was found that is clearly lower by ωB97M-V. Against eight measured equilibria, ωB97M-V's net reactions are 28 kJ/mol (109%) too favourable for the four in which HF replaces a borate's OH, and 6 (47%) off on average for the rest.", "smiles": "OO + [OH][In]([OH])(<-[OH2])[O][In]([OH])([OH])<-[OH2] >> O[O][In]([OH])([OH])<-[OH2] + [OH][In]([OH])([OH])<-[OH2]", "free_energy_at_25_C_kJ_per_mol": {"ωB97M-V": 43.7, "PBE0-D3(BJ)": 47.5, "r²SCAN-D4": 45.9, "LC-ωPBE-D3(BJ)": 47.7, "CCSD(T)": 43.4, "ωB97M-V in C-PCM": 53.2}, "energy_without_thermal_terms_by_ωB97M-V_kJ_per_mol": 65.1}, "other_saddles_or_held_points": {"about": "These are the structures' own B3LYP-D4 energies, with no thermal terms, above the reactants' complex. None is on the paths above.", "list": [{"between": ["the products' complex", "intermediate 1"], "is_a_saddle": true, "energy_kJ_per_mol": 47.0, "changing_bonds_ang": ["O–H 1.05", "O–In 3.10", "O–H 1.45"]}]}, "starts_in_the_search": 11283, "series": ["M(OH)₂(H₂O)–OM(OH)₂(H₂O), in which what changes is the element M", "In(OH)₂(H₂O) bound to a metal through O, in which what changes is the group that leaves", "In(OH)₂(H₂O)–OIn(OH)₂(H₂O) with each etchant"], "structures_ang": {"the separate cluster": ["O 0.322 1.838 3.271", "In 0.537 1.237 1.348", "O 1.541 2.060 -0.217", "O 1.267 -0.824 1.585", "O -1.245 0.577 0.370", "In -0.916 -0.709 -1.333", "O 0.227 0.681 -2.341", "O 0.391 -2.078 -0.445", "O -2.656 -1.521 -2.023", "H 0.375 2.805 3.319", "H 1.168 1.620 -1.017", "H 0.954 -1.406 0.780", "H 2.234 -0.898 1.639", "H 0.788 0.245 -3.000", "H -0.058 -2.907 -0.220", "H -1.901 0.219 0.989", "H -3.028 -0.939 -2.705"], "the reactants' complex": ["O 2.602 2.715 1.625", "In 0.943 1.538 1.211", "O -0.437 2.999 0.477", "O -0.506 0.811 2.554", "O 0.899 0.373 -0.591", "In -0.302 -1.487 -0.646", "O 0.927 -2.161 0.970", "O -1.258 -0.593 -2.334", "O -1.328 -3.313 -0.932", "O -2.222 1.755 -1.929", "O -2.494 1.809 -0.509", "O 1.464 -2.245 -2.058", "O 2.218 -0.228 1.984", "O -1.845 -0.540 0.753", "H 2.385 3.638 1.425", "H -0.012 3.563 -0.186", "H 1.142 -2.479 -2.944", "H -1.850 0.809 -2.066", "H 0.387 -2.610 1.637", "H -1.956 -1.181 -2.658", "H -1.363 -0.100 1.529", "H -0.963 -3.977 -0.329", "H -1.673 2.305 -0.137", "H 2.103 -1.528 -2.207", "H -0.088 0.245 3.219", "H 3.110 -0.232 1.605", "H 1.732 -1.061 1.600", "H 0.594 0.939 -1.317", "H -2.210 0.236 0.256"], "saddle 1": ["O -1.276 -1.788 -1.291", "In -1.403 0.278 -1.649", "O 2.522 1.135 0.765", "O 0.557 0.027 -2.867", "O -0.132 1.470 -0.409", "In 0.567 0.904 1.571", "O 0.100 2.610 2.682", "O -1.511 0.018 1.809", "O 1.012 -0.588 3.013", "O 0.715 -1.945 0.346", "O 0.283 -2.597 1.564", "O -2.189 1.092 -3.381", "O -2.988 0.509 -0.222", "O 2.582 -0.582 -1.251", "H -2.099 -2.086 -0.876", "H 1.337 -0.207 -2.277", "H 2.609 0.108 -0.516", "H 0.501 -0.681 -3.529", "H 0.396 3.395 2.197", "H -1.449 -0.952 1.834", "H 1.971 -0.623 3.150", "H 3.182 0.877 1.425", "H 0.575 -1.893 2.240", "H 0.629 1.807 -0.907", "H -3.115 1.327 -3.220", "H -2.156 0.237 1.034", "H -3.303 1.425 -0.210", "H -0.121 -1.928 -0.238", "H 2.202 -1.352 -0.790"], "intermediate 1": ["O -0.445 -1.854 -1.839", "In -1.196 0.111 -1.892", "O 1.034 -1.420 0.278", "O 0.579 0.978 -2.709", "O -0.785 1.100 -0.035", "In -0.152 -0.050 1.717", "O 1.234 -0.856 3.128", "O -1.808 -1.377 1.564", "O -0.907 1.381 3.071", "O 1.886 1.385 1.375", "O 2.929 0.847 2.223", "O -2.660 0.817 -3.178", "O -2.949 -0.782 -0.659", "O 2.503 0.516 -1.034", "H -1.166 -2.482 -1.678", "H 1.738 -0.883 -0.153", "H 3.372 0.628 -1.445", "H 0.754 0.621 -3.593", "H 0.961 -0.594 4.020", "H -2.544 -1.046 0.251", "H -1.634 1.861 2.647", "H 0.450 -1.696 -0.502", "H 2.396 0.112 2.696", "H -0.202 1.861 -0.180", "H -2.241 1.390 -3.837", "H -1.505 -2.297 1.526", "H -3.635 -0.124 -0.467", "H 2.196 1.140 0.451", "H 1.796 0.711 -1.746"], "saddle 2": ["O -0.368 -1.828 -1.587", "In -1.195 0.177 -1.826", "O 2.217 1.083 1.358", "O 0.632 0.822 -2.735", "O -0.532 1.240 -0.059", "In 0.142 0.169 1.717", "O 0.909 -1.199 3.164", "O -1.855 -0.890 1.624", "O -0.420 1.670 3.072", "O 1.029 -1.433 0.341", "O 1.145 -2.687 1.071", "O -2.461 0.859 -3.342", "O -2.858 -0.552 -0.666", "O 2.742 1.069 -1.228", "H -1.072 -2.447 -1.340", "H 2.252 2.003 1.665", "H 1.926 0.966 -1.825", "H 0.802 0.337 -3.556", "H 0.227 -1.404 3.820", "H -2.311 -0.766 0.689", "H -0.859 2.382 2.584", "H 2.425 1.112 0.372", "H 1.078 -2.331 2.014", "H 0.154 1.878 -0.306", "H -1.924 1.326 -4.000", "H -1.759 -1.847 1.755", "H -3.574 0.100 -0.641", "H 0.329 -1.690 -0.607", "H 3.179 1.880 -1.528"], "intermediate 2": ["O 3.259 0.467 -2.101", "In 1.901 -0.007 -0.616", "O 1.766 -1.894 0.295", "O 2.833 0.872 1.095", "O 0.356 1.457 -0.245", "In -1.080 0.952 1.272", "O 0.762 0.784 2.658", "O -1.890 2.411 2.498", "O -2.691 0.813 -0.114", "O -1.164 -1.182 1.519", "O -0.014 -1.758 2.201", "O -1.253 -2.449 -0.812", "O 0.393 -0.838 -2.196", "O -1.472 1.170 -2.407", "H 2.955 0.087 -2.939", "H 0.672 -1.847 1.455", "H 3.542 0.304 1.430", "H 1.619 0.856 2.101", "H 0.687 -0.182 2.836", "H -1.278 2.580 3.230", "H -2.063 1.073 -1.593", "H -3.382 1.451 0.119", "H 1.457 -2.554 -0.344", "H -1.265 -1.975 0.072", "H -0.208 -1.483 -1.726", "H -1.907 1.793 -3.006", "H -0.221 -0.116 -2.470", "H -0.153 1.607 -1.067", "H -2.161 -2.391 -1.145"], "saddle 3": ["O -0.398 2.536 0.493", "In 0.759 1.197 1.709", "O 0.960 1.868 3.656", "O 2.451 1.601 0.491", "O -0.794 -0.213 1.393", "In 0.137 -0.937 -1.424", "O 1.876 0.474 -1.707", "O 0.203 -1.411 -3.446", "O 1.480 -1.954 -0.159", "O -1.548 -2.545 0.504", "O -1.623 -2.083 -0.878", "O -1.010 0.972 -1.475", "O 1.945 -0.767 2.100", "O -3.435 -0.165 -0.934", "H 0.136 3.294 0.212", "H 0.366 2.620 3.797", "H -4.047 -0.303 -1.672", "H 3.240 1.175 0.859", "H 2.146 0.950 -0.823", "H -0.463 -2.087 -3.642", "H -2.849 -0.982 -0.913", "H 1.049 -2.781 0.105", "H -0.758 1.625 -0.721", "H -1.963 0.742 -1.329", "H -1.253 -1.708 0.980", "H 1.529 -1.304 2.793", "H 1.790 -1.279 1.227", "H -1.585 0.284 1.138", "H 1.660 1.180 -2.335"], "the products' complex": ["O 3.874 -1.529 -0.489", "In 1.982 -1.120 -1.349", "O 2.444 -2.149 -3.097", "O -0.119 -0.743 -2.297", "O 0.800 -1.926 0.232", "In -1.447 1.253 1.036", "O -0.079 2.231 -0.476", "O -1.005 2.511 2.651", "O -3.160 2.287 0.378", "O -1.795 -0.382 -0.383", "O -1.807 -1.700 0.238", "O -2.502 -0.345 2.397", "O 0.441 0.154 1.743", "O 2.005 0.990 -1.231", "H -0.107 0.036 -2.874", "H 1.669 -2.148 -3.678", "H 3.894 -1.173 0.411", "H -0.800 -0.541 -1.563", "H -0.551 2.461 -1.291", "H -1.633 3.248 2.650", "H 0.627 -0.679 1.194", "H -3.612 1.753 -0.292", "H -0.824 -1.925 0.261", "H -2.323 -1.122 1.805", "H -2.016 -0.517 3.219", "H 1.261 -2.645 0.687", "H 1.225 0.716 1.639", "H 0.768 1.710 -0.771", "H 2.790 1.292 -0.751"]}, "run_times": ["search by a learned potential (OrbMol-v2) plus a model of solvation (29 atoms): 702 s on 32 vCPUs (AMD EPYC).", "convergence of saddles, with the descents to their ends, by B3LYP-D4 in C-PCM water, in PySCF, 8 runs (29 atoms): 627 to 1,144 s each on 16 vCPUs (AMD EPYC, Intel Xeon).", "relaxation of the lowest candidates by B3LYP-D4 in C-PCM water, in PySCF, 7 runs (29 atoms): 365 to 786 s each on 16 vCPUs (AMD EPYC, Intel Xeon).", "search by a learned potential (OrbMol-v2) plus a model of solvation, 8 runs (11 to 29 atoms): 74 to 1,478 s each on 16 vCPUs (AMD EPYC, Intel Xeon).", "vibrations by B3LYP-D4 in C-PCM water, in PySCF, 9 runs (29 atoms): 817 to 1,558 s each on 32 vCPUs (AMD EPYC).", "def2-TZVPD single points in PySCF, in four functionals in SMD water, and in ωB97M-V also in C-PCM and a vacuum, 15 runs (29 atoms): 758 to 1,264 s each on 8 vCPUs (AMD EPYC, Intel Xeon).", "relaxation of the lowest candidates by B3LYP-D4 in C-PCM water, in PySCF, 2 runs (17 atoms): 216 to 218 s each on 8 vCPUs (AMD EPYC, Intel Xeon).", "vibrations by B3LYP-D4 in C-PCM water, in PySCF, 2 runs (17 atoms): 328 to 355 s each on 16 vCPUs (AMD EPYC).", "def2-TZVPD single points in PySCF, in four functionals in SMD water, and in ωB97M-V also in C-PCM and a vacuum, 7 runs (4 to 17 atoms): 22 to 475 s each on 4 vCPUs (AMD EPYC, Intel Xeon).", "relaxation of the lowest candidates by B3LYP-D4 in C-PCM water, in PySCF, 5 runs (4 to 12 atoms): 19 to 154 s each on 4 vCPUs (AMD EPYC, Intel Xeon).", "vibrations by B3LYP-D4 in C-PCM water, in PySCF, 5 runs (4 to 12 atoms): 13 to 196 s each on 4 vCPUs (AMD EPYC).", "search by a learned potential (OrbMol-v2) plus a model of solvation, with no result as it stopped with an error: 42 s on 16 vCPUs (Intel Xeon).", "search by a learned potential (OrbMol-v2) plus a model of solvation, 2 runs (4 to 10 atoms): 60 to 211 s each on 4 vCPUs (AMD EPYC)."]}